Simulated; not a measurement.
{"formula": "C14H8N6O2", "space_group": "P2_1/c", "property": "relaxed structure and formation energy", "method": {"name": "r²SCAN+rVV10", "program": "dft", "known_error": "On molecular and organic crystals with hydrogen in our tests, none with a Hubbard U, it put 14 formation energies 0.1 eV per atom below their measured enthalpies, and made volumes 5% too small, on average. Its competing phases and elements may have used any of our builds. Put on one zero, their energies agreed within 0.13 meV per atom in nine of ten, but about one magnetic run in fifty ended in another state."}, "notes": ["The hull is built from a list of measured and predicted phases of these elements, in the same method. Most of those were relaxed by a learned potential and then loosely by DFT, which in a few left the potential's cell as it was.", "The formation energy leaves out zero-point energy, which matters with so much hydrogen.", "The cohesive energy is relative to free atoms, and not to free molecules.", "An organic compound can lie far above the hull and still keep, since its bonds change only over high barriers.", "The groups are judged by their atoms' distances, and leave out bonds to metals.", "A label such as C1 counts that element's sites, in the structure's order.", "The formation energy is relative to graphite, H₂ molecules, O₂ molecules and N₂ molecules.", "Our list of phases has no other structure of this formula, so none was compared."], "caution": "Some of these results are doubtful; see the notes after them.", "structure": {"cell": {"a": 8.677, "b": 4.911, "c": 13.952, "beta": 99.92}, "sites": [["C", "4e", 0.0557, 0.0936, 0.4826], ["C", "4e", 0.0876, 0.08, 0.3872], ["C", "4e", 0.223, 0.0517, 0.0085], ["C", "4e", 0.2816, 0.6976, 0.671], ["C", "4e", 0.2967, 0.6486, 0.5763], ["C", "4e", 0.3768, 0.5748, 0.2017], ["C", "4e", 0.4455, 0.5022, 0.1246], ["H", "4e", 0.032, 0.5699, 0.8355], ["H", "4e", 0.2126, 0.5775, 0.7127], ["H", "4e", 0.391, 0.4755, 0.2715], ["H", "4e", 0.4726, 0.6544, 0.8871], ["O", "4e", 0.3974, 0.6675, 0.0474], ["N", "4e", 0.1229, 0.2195, 0.0435], ["N", "4e", 0.1831, 0.2431, 0.8565], ["N", "4e", 0.2538, 0.0546, 0.9174]], "relaxed_in": "r²SCAN+rVV10", "before_relaxation": {"source": "a measured one from the Crystallography Open Database", "space_group": "P2_1/c", "cell": {"a": 9.213, "b": 5.032, "c": 13.76, "beta": 100.02}, "sites": [["C", "4e", 0.0512, 0.0928, 0.4808], ["C", "4e", 0.0724, 0.0838, 0.3827], ["C", "4e", 0.2125, 0.0666, 0.0044], ["C", "4e", 0.2815, 0.6731, 0.6686], ["C", "4e", 0.2884, 0.6247, 0.5729], ["C", "4e", 0.3758, 0.6091, 0.1983], ["C", "4e", 0.4347, 0.5412, 0.1195], ["H", "4e", 0.0231, 0.5437, 0.8404], ["H", "4e", 0.2255, 0.5809, 0.7075], ["H", "4e", 0.3934, 0.5291, 0.2602], ["H", "4e", 0.4981, 0.5962, 0.8814], ["O", "4e", 0.3833, 0.6992, 0.0409], ["N", "4e", 0.1201, 0.2308, 0.0425], ["N", "4e", 0.1612, 0.247, 0.8489], ["N", "4e", 0.2348, 0.0666, 0.9115]]}}, "values": {"formation_energy_eV_per_atom": 0.076, "energy_above_hull_meV_per_atom": 385, "cohesive_energy_eV_per_atom": 5.29, "band_gap_eV": 1.82, "gap_is_direct": false, "least_direct_gap_eV": 1.9, "density_g_per_cm3": 1.66, "volume_Å3_per_atom": 9.76, "magnetic_order": "none", "covalent_groups_of_non_metals_per_formula_unit": {"C14H8N6O2": 1}, "dimensions_of_bonding": 0, "is_polar": false, "nearest_neighbours_Å": {"C–H": 1.08, "C–N": 1.32, "C–O": 1.36}, "neighbours": {"C1": "1 N at 1.32 Å and 2 C at 1.41 and 1.48 Å", "C2": "1 H at 1.08 Å, 1 N at 1.32 Å and 1 C at 1.41 Å (N–C–C 121°)", "C3": "2 N at 1.34 and 1.35 Å and 1 C at 1.44 Å", "C4 and C6": "1 H at 1.08 Å and 2 C at 1.36 to 1.41 Å (C–C–C 106°)", "C5": "1 O at 1.36 Å and 2 C at 1.37 and 1.44 Å", "C7": "1 H at 1.08 Å, 1 O at 1.36 Å and 1 C at 1.36 Å (O–C–C 111°)", "H1, H2, H3 and H4": "1 C at 1.08 Å", "O": "2 C at 1.36 Å (107° apart)", "N1": "2 C at 1.32 and 1.35 Å (116° apart)", "N2 and N3": "1 C at 1.32 to 1.34 Å and 1 N at 1.33 Å (C–N–N 118 to 120°)"}, "lowest_mixture_of_other_formulas": [{"formula": "C", "share_of_atoms": 0.4}, {"formula": "NH4CH2O2N", "space_group": "Ibam", "share_of_atoms": 0.367, "formation_energy_eV_per_atom": -0.731, "structure_is_from": "the Materials Project"}, {"formula": "C3H6N6", "space_group": "P2_1/c", "share_of_atoms": 0.167, "formation_energy_eV_per_atom": -0.23}, {"formula": "N2", "space_group": "P4_2/mnm", "share_of_atoms": 0.067, "formation_energy_eV_per_atom": -0.047, "structure_is_from": "the Materials Project"}], "energy_above_that_mixture_meV_per_atom": 385}, "measured": ["Measured at an unlisted temperature: a = 9.213 Å, b = 5.032 Å, c = 13.760 Å and β = 100.02° (Karczmarzyk et al., Zeitschrift für Kristallographie - New Crystal Structures, 2017; COD 8106414). The relaxed volume is 6.8% smaller. In the measured cell, the relaxed fractional coordinates put every atom but H within 0.23 Å of its measured place, and every H within 0.40 Å. A measured place of H is often rough, above all where it was found with X-rays, which hardly see H and put it too near the atom that it is bonded to."], "notes_on_the_results": {"notes": ["DFT reaches this structure both by itself and after a learned potential has taken the relaxation's first steps. No distortion of lower symmetry was looked for, except any that an order of spins or orbitals brings, so the crystal may be unstable against one.", "Its volume ends 7% smaller than in the measured structure from which it began. The calculation leaves out thermal and zero-point expansion.", "The strongest bonds, judged by their lengths, form separate C₁₄H₈O₂N₆ groups, and the shortest contact between those is H–O at 2.44 Å. Between atoms other than H it is O–O at 2.90 Å.", "No moments survive from a start with parallel spins.", "The band gap is indirect, from a point near k = (0, 0.39, 0) to the zone-boundary point k = (0.5, 0, 0). The least direct gap lies at a point near k = (0.34, 0.34, −0.25). Here k is in the reciprocal axes of the conventional cell.", "In our tests on crystals of molecules, so narrow a gap in r²SCAN+rVV10 was typically 25 to 40% narrower than HSE06's, which may itself be too narrow."]}, "run_times": {"relaxation_and_ground_state": ["The learned potential PET-MAD, first guess at the structure, which DFT may not use (60 atoms): 49 s on 4 vCPUs (AMD EPYC).", "r²SCAN+rVV10 single point, 2 runs (60 atoms, 18 k-points, spin-polarised): 10 to 11 s each on 16 vCPUs.", "r²SCAN+rVV10 relaxation, 5 runs (60 atoms): from 9 s (18 k-points, 2 steps) to 39 s (18 k-points, 15 steps) on 16 vCPUs, summing to 1.9 min.", "r²SCAN+rVV10 single point with band energies, 3 runs (60 atoms, 18 k-points): from 10 s (bands at 15 k-points) to 22 s (bands at 56 k-points) on 16 vCPUs, summing to 45 s.", "Together these used 52 vCPU-minutes."]}}